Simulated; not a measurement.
{"formula": "Sr3SnO", "space_group": "Pm-3m", "property": "point defect", "of": {"defect": "O on Sn's site"}, "method": {"name": "r²SCAN+rVV10 supercell at one k-point, searched from several starting structures in PBEsol, corrected for its size, and set against HSE06's band edges", "program": "VASP 6.6.1, with our DFT code for the band edges and the permittivity, and pydefect 0.10.1 for the correction", "known_error": "This sort of defect wasn't checked systematically, but donors' levels deeper than 0.1 eV were 0.4 eV from measured ones on average, and anion vacancies' 0.6 eV; formation energies were 0.5 eV off for Schottky and Frenkel pairs, nearly all in halides, and a like calculation of neutral oxygen vacancies was 0.8 eV off; those tests had no host whose gap r²SCAN closes."}, "notes": ["O₂ is taken as no richer than at 1000 K and 1 bar, and all else is at 0 K.", "Only the nearest neighbours are listed, so longer bonds may be left out.", "The values leave out spin–orbit coupling."], "caution": "Some of these results are doubtful; see the notes after them.", "values": {"host_band_gap_eV": 0.16, "stable_charges": [1, 0], "further_charges_may_be_stable": true, "transition_levels": [{"charges": "+1/0", "above_valence_band_eV": null, "below_conduction_band_eV": null}], "formation_energy_with_fermi_level_at_valence_band_top_eV": {"+2": 3.26, "+1": 2.95, "0": null}, "formation_energy_with_fermi_level_in_mid_gap_eV": 3.03, "growth_for_these_energies": {"favours_the_defect": "most", "chemical_potentials_from_elements_at_0_K_eV": {"O": -6.08, "Sn": -2.63}, "in_equilibrium_with": ["elemental Sr", "solid SrO from the Materials Project"]}, "opposite_growth": {"chemical_potentials_from_elements_at_0_K_eV": {"O": -5.74, "Sn": -0.97}, "in_equilibrium_with": ["solid Sr₂Sn from the Materials Project", "solid SrSn from the Materials Project"], "adds_to_formation_energy_eV": 1.32}, "unpaired_electrons": {"+1": 1}}, "structure": {"cell": {"a": 5.121}, "sites": [["Sr", "3c", 0, 0.5, 0.5], ["Sn", "1a", 0, 0, 0], ["O", "1b", 0.5, 0.5, 0.5]], "relaxed_in": "r²SCAN+rVV10", "starting_structure": "a calculated one from the Materials Project"}, "ground_state": {"method": "r²SCAN+rVV10", "program": "our DFT code", "energy_above_hull_meV_per_atom": 0, "magnetic_order": "none"}, "notes_on_the_results": {"notes": ["Charges from +2 to 0 were calculated, in a supercell of 50 atoms whose images lie 11.5 Å apart. There, at one mean-value k-point, away from Γ, VASP relaxed nine defect structures with PBEsol, and then, with r²SCAN+rVV10, the best at each charge that the defect held. A relaxation stops, often at its first step in the second functional, once it is predicted to gain under 4 meV more in the first or 8 meV in the second, and that gain is counted. One that runs out of steps may have up to 50 meV left. The size correction (after Kumagai and Oba) uses a static permittivity of 47, from our DFT code's perturbation theory with r²SCAN. That functional gives this crystal next to no gap, so the permittivity is a rough one, from a coarse k-mesh that avoids the points of high symmetry.", "Aligned by the mean electrostatic potential, HSE06's valence-band top lies 0.12 eV below r²SCAN+rVV10's, and its conduction-band bottom 0.04 eV above r²SCAN+rVV10's, whose gap is 0.00 eV with the supercell's settings. Since its bands meet or nearly do, r²SCAN+rVV10's edges needn't be the same states as HSE06's, so whatever rests on them is rough. Unless it is said below, a deep level stays put while those edges move, so its depth changes by that edge's shift.", "The level (+1/0) isn't given: a further electron may well be held like the one before it, but this method can't show how deeply. It isn't known whether the defect can turn negative.", "At a charge of +1, with one unpaired electron, it has 4 Sr at 2.45 to 2.48 Å, where Sn had 12 Sr at 3.62 Å (of which 8 Sr are now 4.17 to 5.28 Å away), and lies 1.9 Å off the site.", "At a charge of 0 it or the atoms near it can rearrange, but the best such structure that was found misses being stable by 0.15 eV where it comes nearest: it has 4 Sr at 2.40 to 2.45 Å, where Sn had 12 Sr at 3.62 Å (of which 8 Sr are now 4.18 to 5.38 Å away), and lies 2.1 Å off the site.", "These further numbers aren't settled. By r²SCAN+rVV10's own states, at +2, +1 and 0, (+1/0) lies 0.15 eV inside the conduction band. A carrier in a wide orbital is counted from its band edge there, and moves with it from r²SCAN to HSE06. The energy of so spread an electron depends on the cell. At its one k-point, the perfect crystal's lowest empty level lies 0.51 eV above the conduction-band bottom.", "These numbers aren't settled, and are only for information. With the Fermi level at the valence-band top, the formation energy came out at 3.10 eV or less at a charge of 0. A bound isn't a run's energy, but that of the next charge with a weakly bound carrier added.", "The remaining notes are on the crystal's structure and ground state.", "The ground state's bands, in r²SCAN+rVV10, touch or overlap only slightly, and that functional can close a real gap."]}, "run_times": {"this_property": ["Our DFT code, r²SCAN single point, 2 runs (5 atoms): 6 s (5×5×5 k-mesh) and 9 s (686 k-points) on 4 vCPUs (AMD EPYC).", "Our DFT code, r²SCAN single point with band energies, 4 runs (5 atoms): from 5 s (128 k-points, bands at 4 k-points) to 22 s (500 k-points, bands at 204 k-points) on 4 vCPUs (AMD EPYC), summing to 47 s.", "Our DFT code, HSE06 single point (5 atoms, 108 k-points): 8 s on 16 vCPUs (AMD EPYC).", "Our DFT code, HSE06 single point with band energies, 3 runs (5 atoms, 108 k-points, bands at 2 k-points): 16 to 23 s each on 16 vCPUs (AMD EPYC), summing to 59 s.", "Our DFT code, r²SCAN DFPT permittivity and Born charges with their ground state (5 atoms, 54 k-points): 31 s on 4 vCPUs (AMD EPYC).", "Our DFT code, r²SCAN DFPT Γ-point phonons with their ground state (5 atoms, 54 k-points): 1.8 min on 4 vCPUs (AMD EPYC).", "pydefect, finite-size charge corrections, 6 runs: 2 to 3 s each on 4 vCPUs, summing to 15 s.", "Its runs, timed or not, include those on the perfect crystal, and any on an element, but not those behind its hull of competing phases."]}}